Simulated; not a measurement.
{"formula": "Cr2UO6", "space_group": "P-31m", "property": "band gap", "method": {"name": "HSE06, without phonons or spin–orbit coupling, but for the values that name the coupling", "program": "dft", "known_error": "In our tests on 44 magnetic insulators of 3d metals, HSE06 missed the measured gap, mostly an edge of absorption, by 0.7 eV on average, and was usually too wide."}, "notes": ["Whether the gap is direct is judged in the zone of the magnetic cell, which is twice as large as the crystal's primitive cell and folds its bands.", "Excitations within a partly filled d shell can absorb light far below this gap.", "That is with the moments along c, and is only an estimate, since a magnet's band edges may be other states in the two methods.", "The remaining notes are on the crystal's structure and ground state.", "The measured crystal that matches it was made under high pressure, and may be only metastable at normal pressure.", "r²SCAN+U can choose the wrong magnetic order, or give one to a crystal that really has none."], "values": {"band_gap_eV": 2.82, "gap_type": "direct", "least_direct_gap_eV": 2.82, "band_gap_with_spin_orbit_eV": 2.62, "sizes_of_the_largest_moments_within_atomic_spheres_μB": {"Cr": 2.4}}, "structure": {"cell": {"a": 4.991, "c": 4.651}, "sites": [["Cr", "2c", "1/3", "2/3", 0], ["U", "1b", 0, 0, 0.5], ["O", "6k", 0.3405, 0, 0.2343]], "relaxed_in": "r²SCAN+U (U = 1 eV on Cr and 1 eV on uranium)", "starting_structure": "a measured one from the Crystallography Open Database"}, "ground_state": {"method": "r²SCAN+U", "program": "dft", "energy_above_hull_meV_per_atom": 0, "band_gap_eV": 1.46, "band_gap_with_spin_orbit_eV": 1.26, "magnetic_order": "antiferromagnetic"}, "notes_on_the_results": {"notes": ["The gap with spin–orbit coupling is HSE06's, less the 0.20 eV that the coupling takes from the gap in r²SCAN+U on this structure."]}, "run_times": {"this_property": ["HSE06 single point with band energies (18 atoms, 48 k-points, bands at 3 k-points, spin-polarised): 2.9 min on 16 vCPUs (AMD EPYC)."]}}